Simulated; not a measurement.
{"formula": "Ca2AuN", "space_group": "Cmcm", "property": "electric field gradients and quadrupole couplings", "method": {"name": "r²SCAN", "program": "dft", "known_error": "In our tests on 74 crystals, 83 quadrupole couplings of various elements lay typically 10% from the measured ones, and within 25% four times in five, though small ones can be far off."}, "notes": ["The gradients are for atoms at rest. Vzz is the tensor's principal value of largest size. A coupling is the size of eQVzz/h, for the isotope's tabulated quadrupole moment Q (Stone, IAEA, INDC(NDS)-0833, 2021). A site's number counts its element's sites in the structure's order. The gradients are calculated with harder PAW data than usual, which can change the gradients at elements other than Au by about a tenth.", "Spin–orbit coupling is left out, which can move the gradients at and beside Au. In our tests it moved some heavy elements' by next to nothing, and Bi's in Bi₂Se₃ by over half."], "caution": "The crystal's structure or ground state is in some doubt; see the notes after the results.", "values": {"sites": {"Ca1": {"Vzz_1e21_V_per_m2": 5.01, "asymmetry": 0.48, "isotope": "43Ca", "quadrupole_coupling_size_MHz": 4.94, "highest_NQR_line_MHz": 1.03}, "Ca2": {"Vzz_1e21_V_per_m2": -3.96, "asymmetry": 0.23, "isotope": "43Ca", "quadrupole_coupling_size_MHz": 3.91, "highest_NQR_line_MHz": 0.832}, "N": {"Vzz_1e21_V_per_m2": -1.34, "asymmetry": 0.3, "isotope": "14N", "quadrupole_coupling_size_MHz": 0.66, "highest_NQR_line_MHz": 0.545}}}, "structure": {"cell": {"a": 3.533, "b": 18.124, "c": 4.915}, "sites": [["Ca", "4c", 0, 0.1044, 0.25], ["Ca", "4c", 0, 0.2838, 0.25], ["Au", "4c", 0, 0.4596, 0.25], ["N", "4c", 0, 0.6932, 0.25]], "relaxed_in": "r²SCAN", "starting_structure": "a measured one from the Crystallography Open Database"}, "ground_state": {"method": "r²SCAN", "program": "dft", "energy_above_hull_meV_per_atom": 0, "magnetic_order": "none"}, "notes_on_the_results": {"notes": ["By Löwdin's projections, Au's d orbitals hold 9.78 electrons, and dxy + dx²−y² − (dxz + dyz)/2 − dz² is +0.01, with z along the axis of Vzz. These counts move charge from anions to cations, so they compare only between sites with like neighbours, and to about 0.03 electron. A positive imbalance makes Vzz more positive, but uneven p orbitals, which aren't counted, often outweigh it.", "The remaining notes are on the crystal's structure and ground state.", "The ground state's bands, in r²SCAN, touch or overlap only slightly, and that functional can close a real gap."]}, "run_times": {"this_property": ["r²SCAN single point with electric field gradients (8 atoms, 288 k-points, 800 eV cutoff): 17 s on 4 vCPUs (AMD EPYC).", "r²SCAN single point (8 atoms, 288 k-points): 7 s on 4 vCPUs (AMD EPYC).", "Together these used 96 vCPU-seconds."]}}